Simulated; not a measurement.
{"formula": "ScNiIrSn", "space_group": "F-43m", "property": "Mössbauer parameters", "of": {"nucleus": "119Sn"}, "method": {"name": "r²SCAN", "program": "dft", "known_error": "In our tests its isomer shifts missed 27 measured ones by 0.12 mm/s on average, and its splittings were typically a quarter off, and too large for tin(II)."}, "notes": ["The parameters are for atoms at rest. Velocities are for the γ ray of 23.87 keV. The splitting has the sign of eQVzz, for the excited level's tabulated quadrupole moment Q of −132 mb (Stone, IAEA, INDC(NDS)-0833, 2021).", "The hyperfine field rests on the calculated magnetic order, leaves out its orbital and dipolar parts, and isn't given as a value. At Sb in Pd₂MnSb it was 15% too large (Phys. Rev. C 13, OSTI 7362589).", "The isomer shift is against CaSnO₃ or SnO₂, from the density at the nucleus by a straight line that is fitted to the measured shifts of 27 sites. How well it ranks similar crystals hasn't been tested.", "Spin–orbit coupling is left out, which can move the gradients at and beside Ir and Sn. In our tests it moved some heavy elements' by next to nothing, and Bi's in Bi₂Se₃ by over half.", "The gradients are those of the magnetic state, whose order, uneven filling of the orbitals or slight distortion can give a site a gradient or an asymmetry that the structure's symmetry forbids.", "The remaining notes are on the crystal's structure and ground state.", "r²SCAN can give a metal moments that are too large, or that the real one lacks, and can choose the wrong order."], "values": {"sites": {"Sn": {"isomer_shift_mm_per_s": 1.2, "quadrupole_splitting_mm_per_s": -0.03, "Vzz_1e21_V_per_m2": 0.4, "asymmetry": 0, "Vzz_axis": "along ⟨111⟩ (along its bonds to Ir and Ni)", "contact_hyperfine_field_T": null}}}, "structure": {"cell": {"a": 6.352}, "sites": [["Sc", "4a", 0, 0, 0], ["Ni", "4c", 0.25, 0.25, 0.25], ["Ir", "4d", 0.75, 0.75, 0.75], ["Sn", "4b", 0.5, 0.5, 0.5]], "relaxed_in": "r²SCAN", "starting_structure": "a calculated one from the Alexandria database"}, "ground_state": {"method": "r²SCAN", "program": "dft", "energy_above_hull_meV_per_atom": 71, "magnetic_order": "antiferromagnetic"}, "notes_on_the_results": {"notes": ["At Sn the calculation gives a contact hyperfine field of size 6.4 T.", "By Löwdin's projections, Sn's valence shell holds 1.35 s and 3.15 p electrons, of which the p orbital along the axis of Vzz holds 1.05 electrons, and the two across it 1.05 each on average. These counts move charge from anions to cations, so they compare only between sites with like neighbours, and to about 0.03 electron. In our tests an imbalance of under 0.2 electron followed the gradient poorly. In a few test crystals an s electron was worth about +3.6 mm/s of shift, and a p electron −0.4.", "The structure's symmetry would allow no gradient at Sn, but the magnetic order, or a distortion too slight to be shown, breaks that symmetry."]}, "run_times": {"this_property": ["r²SCAN single point with electric field gradients, 2 runs (8 atoms, spin-polarised): 35 s (1,372 k-points) and 66 s (2,916 k-points) on 16 vCPUs (AMD EPYC).", "r²SCAN single point (8 atoms, 864 k-points, spin-polarised): 35 s on 16 vCPUs (AMD EPYC).", "Together these used 36 vCPU-minutes."]}}